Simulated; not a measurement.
{"formula": "Tl2Hg3Te4", "space_group": "C2/c", "property": "an insulator's optical gap, which is its quasiparticle gap less the exciton's binding", "method": {"name": "G₀W₀ with the Wannier–Mott model, starting from the crystal as relaxed in r²SCAN+rVV10", "program": "dft", "as_run": ["Optical gap by G₀W₀, with the Wannier–Mott model in place of the Bethe–Salpeter equation, in the DFT code, from r²SCAN's states on its structure from r²SCAN+rVV10. Spin–orbit coupling, phonons and the ions' screening are left out."], "by_quantity": ["optical gap: G₀W₀ and the Wannier–Mott model, for the lowest exciton, which may be dark or indirect; with the binding by the Wannier–Mott model"], "in_general": "The lowest singlet exciton's binding energy is taken off G₀W₀'s gap from r²SCAN, which copper can make 1 eV too low. Spin–orbit coupling, phonons and the ions' screening are left out. The result missed 45 measured optical gaps above 3 eV by 0.4 eV on average, against HSE06's 0.8. It was 0.3 eV too high in d⁰ and f⁰ oxides under 5 eV, probably partly because our basis is incomplete, and averaged 0.3 too low above 5 eV. The DFT code calculates the quasiparticle levels and solves the equation. Our own scripts extrapolate both in k-points and basis, subtract the binding from the gap, and use the Wannier–Mott formula for an exciton that is too wide.", "caveats": ["No parameter was fitted to measurement, but r²SCAN is G₀W₀'s usual start here because it came nearest to measured gaps in tests, which may have included this crystal."]}, "notes": ["Optical gap by G₀W₀, with the Wannier–Mott model in place of the Bethe–Salpeter equation, in the DFT code, from r²SCAN's states on its structure from r²SCAN+rVV10. Spin–orbit coupling, phonons and the ions' screening are left out."], "values": {"optical_gap_by_G₀W₀_and_the_Wannier–Mott_model_in_eV": "1.41 (with the binding by the Wannier–Mott model)", "energy_of_the_lowest_direct_exciton_by_G₀W₀_and_the_Wannier–Mott_model_in_eV": 1.41, "excess_of_the_least_direct_gap_over_the_band_gap_by_G₀W₀_before_the_exciton_in_eV": 0, "binding_energy_of_the_exciton_that_the_optical_gap_counts_in_eV": "0.01 (by the Wannier–Mott model)", "band_gap_by_G₀W₀_before_the_exciton_in_eV": 1.42, "is_found_to_have_a_dark_or_weak_lowest_exciton_with_no_bright_line_within_0.4_eV_(counted_as_no_if_its_brightness_isn't_calculated)": false}, "structure": {"cell": {"a": 12.718, "b": 7.432, "c": 13.809, "beta": 117.38}, "sites": [["Tl", "8f", 0.1561, 0.0887, 0.0424], ["Hg", "4e", 0, 0.1399, 0.25], ["Hg", "8f", 0.0571, 0.3749, 0.6521], ["Te", "8f", 0.1064, 0.3658, 0.4368], ["Te", "8f", 0.1872, 0.0964, 0.7698]], "relaxed_in": "r²SCAN+rVV10", "starting_structure": "a measured one from the Crystallography Open Database"}, "notes_on_the_results": {"notes": ["Band gap by G₀W₀: 1.42 eV, direct, at Γ.", "The bands' curvature at r²SCAN's least direct gap suggests an exciton with a radius of 80 Å, too wide for the equation's k-meshes, so the equation wasn't tried. The Wannier–Mott model stands in, with r²SCAN's masses and an electronic permittivity of 13.11 by perturbation theory. It gives a binding energy of 0.01 eV. The exciton's brightness isn't calculated.", "Optical gap: 1.41 eV, with a numerical error of about 0.07 eV.", "Spin–orbit coupling narrows r²SCAN's gap by 0.14 eV, which isn't included."], "on_the_method": {"caveats": ["The bands' curvature at r²SCAN's least direct gap suggests an exciton with a radius of 80 Å, too wide for the equation's k-meshes, so the equation wasn't tried. The Wannier–Mott model stands in, with r²SCAN's masses and an electronic permittivity of 13.11 by perturbation theory. It gives a binding energy of 0.01 eV."], "uncertainty_of_the_calculation": {"optical gap": "0.07 eV"}}}, "run_times": {"this_calculation": ["G₀W₀@r²SCAN quasiparticle energies with their ground state, 3 runs (18 atoms): from 17 s (4 k-points, 1,466 bands, 100 eV screening cutoff) to 34 s (9 k-points, 1,466 bands, 100 eV screening cutoff) on 16 vCPUs, summing to 83 s.", "G₀W₀@r²SCAN quasiparticle energies with their ground state, 2 runs (18 atoms, 1 k-point): 24 s (1,466 bands, 100 eV screening cutoff) and 37 s (1,582 bands, 105 eV screening cutoff) on 4 vCPUs.", "G₀W₀@r²SCAN quasiparticle energies with their ground state (18 atoms, 1 k-point, 5,682 bands, 260 eV screening cutoff): 94 s on 60 vCPUs (AMD EPYC).", "r²SCAN+rVV10 single point with band energies (18 atoms, 50 k-points, bands at 3 k-points): 22 s on 4 vCPUs (AMD EPYC).", "r²SCAN single point, 2 runs (18 atoms): 10 s (15 k-points) and 25 s (60 k-points) on 4 vCPUs.", "r²SCAN single point with band energies, 2 runs (18 atoms, 50 k-points): 33 s (bands at 22 k-points) and 1.9 min (bands at 90 k-points) on 4 vCPUs.", "r²SCAN single point with band energies (18 atoms, 60 k-points, bands at 53 k-points): 18 s on 16 vCPUs (AMD EPYC).", "r²SCAN DFPT permittivity and Born charges with their ground state (18 atoms, 81 k-points, 240-point k-mesh for the field's response in a reduced basis): 9.2 min on 32 vCPUs (AMD EPYC).", "r²SCAN+SOC single point with band energies (18 atoms, 30 k-points, with a search for the band edges over many further k-points): 65 s on 16 vCPUs (AMD EPYC).", "Together these used 7.5 vCPU-hours."]}}